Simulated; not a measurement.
{"fragment": "MoOI4", "formula": "MoOI4", "face": "Mo(321)", "about": "Part of a network of reactions for the thermal atomic layer deposition of Mo on itself. The slab was cut from the crystal at rev-vdW-DF2's lattice (a = 3.149 Å), and is 8.2 Å thick, with its lowest 45% of atoms held. It has narrow (110) terraces, between close-packed steps. In rev-vdW-DF2's tests of this slab with Cl, CO and an adatom, a finer k-mesh than the energies' moved an energy of adsorption by up to 0.02 eV (0.9%), a wider cell (where the site was the same) by 0.010 eV (0.5%), and more held layers by 0.007 eV (0.4%), where the percentages are of those energies' mean size.", "method": "Plane-wave PAW DFT. rev-vdW-DF2 made the structures and vibrations, from starts that learned potentials proposed, and r²SCAN+rVV10, optB88-vdW and RPBE are single points on those structures. optB88-vdW is close kin to rev-vdW-DF2, so their agreement shows little, and RPBE has no dispersion, so it binds large fragments too weakly. A star marks what is adsorbed. Each fragment is alone in its cell on a clean face, where a film that grows is crowded and rough. Energies are electronic, with no zero-point energy unless they say so. The slab is Mo66, with its lowest 30 atoms held, in a cell of 1.11 nm² by 25 Å, with a dipole correction. Its k-mesh is 2×2 shifted for structures and 3×3 for energies, which are extrapolated from a Gaussian smearing of 0.2 eV. Each energy had a search for lower electronic states. rev-vdW-DF2's also tested for a magnet, and the other methods have spin only where it found one. Free molecules and solids were relaxed in rev-vdW-DF2 too, in cells and meshes of their own, and each method has one cutoff for them and the slab. Atoms count as bonded within 1.22 times the sum of their covalent radii plus 0.1 Å, and hollows of different stacking aren't told apart. Wavenumbers are with the slab held still, so by the reduced mass the stretch of a bond to one of its atoms is too low, by up to about half where that atom is much the lighter.", "search": "The learned potential PET-MAD relaxed 64 starts, which were made by docking it at random sites. It then tried 32 changes to the lowest. Another learned potential relaxed 96 more starts. DFT relaxed 3 of the proposed structures.", "known_errors": ["Against 9 binding energies of H, O and small molecules on Ru, Rh and Ir, derived from measurements, the mean absolute error was 0.33 eV (29% of the mean size) in rev-vdW-DF2, 0.49 (43%) in r²SCAN+rVV10, 0.33 (29%) in optB88-vdW and 0.29 (25%) in RPBE. In rev-vdW-DF2, all of them were too strong. RPBE's error is mostly that of NH₃ and two alkanes, which it binds too weakly or not at all. In rev-vdW-DF2, 7 differences between them of over 0.2 eV (0.61 on average) were 25% off, and 100% had the right sign. So rev-vdW-DF2 missed our pass mark (0.2 eV and 25%, with differences under 50% off and 85% right in sign). Trends between faces are barely tested. No measured case had a halogen, a precursor or a large ligand, or was on Mo or a compound.", "In all 26 whole reactions that were checked against tabulated enthalpies (of metal halides, carbonyls and RuO₄), all four methods put the way from the gaseous precursor to the film too far uphill, by a mean 1.6 to 1.9 eV a molecule (47% to 57% of the mean size). Their spread doesn't show this error, and how it's shared among the steps is unknown.", "A random 75 early fragments were searched again, about three times as hard and from another seed. In rev-vdW-DF2 that found a state over 0.1 eV lower (3% of a mean formation energy) in 6 of them, by at most 0.8 eV. The larger ones among them had had about 50 to 65 starts on PET-MAD, where later ones have 112."], "first_starts_that_became_something_else_on_PET-MAD": {"MoOI2* + 2 I*": 36, "MoOI* + 3 I*": 12, "MoOI3* + I*": 9, "MoI2* + 2 I* + O*": 2, "others": 2}, "adsorption_energy_eV": {"reaction": "MoOI4(g) → MoOI4*", "rev-vdW-DF2": -8.48, "r²SCAN+rVV10": -9.31, "optB88-vdW": -8.22, "RPBE": -5.84, "range": "3.47 eV, 44% of their mean size (1.09 eV without RPBE)", "signs": "agree"}, "formation_energy_eV": {"reaction": "Mo(solid) + 4 HI(g) + H2O(g) → MoOI4* + 3 H2(g)", "rev-vdW-DF2": -9.46, "r²SCAN+rVV10": -10.2, "optB88-vdW": -9.56, "RPBE": -6.74, "range": "3.46 eV, 38% of their mean size (0.74 eV without RPBE)", "signs": "agree"}, "desorption": {"about": "Whole, by detailed balance with an ideal gas, assuming that every collision sticks with no barrier, on 15 sites a nm². It may react sooner. The adsorbate's atoms vibrate harmonically on a rigid slab, with imaginary modes and those under 50 cm⁻¹ raised to that, which understates the entropy of what is loosely bound.", "°C": [200, 300, 400], "rev-vdW-DF2_zero_point_change_on_adsorbing_eV": 0.01, "free_energy_of_adsorption_at_10_Pa_eV": {"rev-vdW-DF2": [-7.01, -6.72, -6.43], "r²SCAN+rVV10": [-7.83, -7.54, -7.25], "optB88-vdW": [-6.75, -6.46, -6.17], "RPBE": [-4.37, -4.08, -3.78]}, "log10_rate_constant_per_s": {"rev-vdW-DF2": [-71.2, -55.6, -44.7], "r²SCAN+rVV10": [-79.9, -62.8, -50.8], "optB88-vdW": [-68.4, -53.3, -42.7], "RPBE": [-43.0, -32.4, -24.9], "range": [36.9, 30.4, 25.9], "range_without_RPBE": [11.5, 9.5, 8.1]}}, "in_rev-vdW-DF2": {"bonded": "Mo to 6 Mo; I to 5 Mo (×2); I to 2 Mo; O to 3 Mo", "bonds_to_the_slab_Å": {"Mo1–Mo(s)": [2.75, 2.85, 2.98, 2.98, 3.07, 3.37], "I3–Mo(s)": [2.94, 2.98, 3.0, 3.17, 3.19], "I4–Mo(s)": [3.0, 3.02, 3.13, 3.3, 3.36], "I5–Mo(s)": [2.77, 2.81], "O6–Mo(s)": [2.03, 2.08, 2.27]}, "own_bonds_Å": {"Mo1–I2": 2.81, "Mo1–I3": 3.07, "Mo1–I4": 2.93, "Mo1–I5": 2.88, "Mo1–O6": 2.14}, "bader_charge_e": -1.92, "bader_charges_e": {"Mo1": 0.66, "I2": -0.44, "I3": -0.34, "I4": -0.34, "I5": -0.35, "O6": -1.11}, "work_function_eV": {"clean": 4.45, "with_it": 4.83}, "d_band_centre_of_the_bonded_atoms_when_clean_eV": -0.19, "largest_move_of_a_slab_atom_Å": 0.13, "wavenumbers_cm-1": "29 40 51 57 58 63 75 79 82 94 103 125 142 152 197 362 379 490", "poses_and_their_eV_above_it_on_the_structures_mesh": [["Mo to 6 Mo; I to 5 Mo (×2); I to 2 Mo; O to 3 Mo", 0.0], ["Mo to 4 Mo; I to 3 Mo (×2); I to 2 Mo; O to 2 Mo", 0.43]], "structure_Å": "Mo1 0.00 0.00 1.10; I2 0.54 0.86 3.72; I3 -2.17 2.16 1.34; I4 2.14 -1.96 1.48; I5 -1.82 -1.76 2.47; O6 1.36 1.62 0.78; Mo(s) -0.88 0.04 -1.50; Mo(s) 1.14 -1.83 -1.48; Mo(s) 0.06 2.41 -0.65; Mo(s) 2.14 0.51 -0.72; Mo(s) -2.80 -0.69 0.06; Mo(s) -0.82 -2.67 0.06; Mo(s) -2.85 1.89 -1.51; Mo(s) -1.87 4.32 -0.68; Mo(s) -4.84 1.10 0.01; Mo(s) 4.10 -1.28 -0.69; Mo(s) 1.15 -4.44 0.07; Mo(s) 3.05 2.93 0.02"}, "doubts": ["Some of these results are doubtful; see the notes after them."], "notes_on_the_results": {"doubts": ["In DFT 1 of its 3 starts didn't stay whole, and the lowest of those became MoOI* + 3 I*, so this minimum may be a high and short-lived one, whose energy is no guide to how strongly the face binds it."]}, "run_times": ["a search for a fragment's poses with the learned potential PET-MAD (72 atoms): 253 s on 16 vCPUs (AMD EPYC).", "relaxations with a learned potential, and not DFT (72 atoms): 19 s on one shared H100.", "rev-vdW-DF2 relaxation of a slab, 4 runs (66 to 72 atoms): 29 to 501 s each on 16 vCPUs (AMD EPYC, Intel Xeon).", "rev-vdW-DF2 single point on a slab, with a search for lower electronic states, 3 runs (66 to 72 atoms): 16 to 412 s each on 16 vCPUs (AMD EPYC).", "r²SCAN+rVV10 single point on a slab, with a search for lower electronic states, 2 runs (66 to 72 atoms): 117 to 235 s each on 16 vCPUs (AMD EPYC, Intel Xeon).", "optB88-vdW single point on a slab, with a search for lower electronic states, 2 runs (66 to 72 atoms): 36 to 250 s each on 16 vCPUs (AMD EPYC, Intel Xeon).", "RPBE single point on a slab, with a search for lower electronic states, 2 runs (66 to 72 atoms): 34 to 39 s each on 16 vCPUs (AMD EPYC).", "rev-vdW-DF2 force constants of an adsorbate by finite differences in the DFT code (72 atoms): 529 s on 16 vCPUs (AMD EPYC)."]}